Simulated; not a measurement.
{"formula": "Hf6GaAs2", "space_group": "P-62m", "property": "plasma frequency and Fermi velocity", "method": {"name": "r²SCAN", "program": "The DFT code and BoltzTraP2 26.3.1", "known_error": "In our tests on 28 metals, its plasma frequencies missed the measured ones by 13% in the median and were mostly too high, most of all in the magnets Fe and FeSn, at 1.7 and 2.6 times the measured."}, "notes": ["BoltzTraP2 interpolated the bands from 108 irreducible k-points. The sums over the Fermi surface are at 300 K, without spin–orbit coupling. The plasma frequency is Drude's, unscreened. All electrons are taken to have one mean free path λ, which isn't calculated. Correlations that make electrons heavier are left out."], "structure": {"cell": {"a": 7.264, "c": 3.793}, "sites": [["Hf", "3f", 0.4088, 0, 0], ["Hf", "3g", 0.7476, 0, 0.5], ["Ga", "1a", 0, 0, 0], ["As", "2d", "1/3", "2/3", 0.5]], "relaxed_in": "r²SCAN", "starting_structure": "a calculated one from the Alexandria database"}, "values": {"plasma_frequency_eV": 2.37, "rms_fermi_velocity_1e5_m_per_s": 4.36, "resistivity_times_mean_free_path_1e-16_ohm_m2": 39.1, "lowest_plasma_frequency_eV": 1.53, "highest_plasma_frequency_eV": 3.49, "resistivity_times_mean_free_path_along_best_axis_1e-16_ohm_m2": 18.7, "resistivity_times_mean_free_path_along_worst_axis_1e-16_ohm_m2": 86.4}, "ground_state": {"method": "r²SCAN", "program": "dft", "energy_above_hull_meV_per_atom": 41, "magnetic_order": "none"}, "notes_on_the_results": {"notes": ["The plasma frequency is 1.53 eV in the ab plane and 3.49 along c, with a root mean square of 2.37. On their own k-mesh, these sums have 0.22 states per eV and atom at the Fermi level.", "The resistivity times λ is 86.4 × 10⁻¹⁶ Ω m² in the ab plane and 18.7 along c, with a harmonic mean of 39.1."]}, "run_times": {"this_property": ["r²SCAN single point with band energies, 2 runs (9 atoms, 396 k-points): 27 s (bands at 108 k-points) and 35 s (bands at 56 k-points) on 4 vCPUs (AMD EPYC).", "r²SCAN single point with band energies (9 atoms, 396 k-points, bands at 320 k-points): 34 s on 16 vCPUs (AMD EPYC).", "BoltzTraP2, band interpolation and Boltzmann transport, 2 runs (9 atoms, 4 bands): 2 s (56 irreducible k-points) and 2 s (108 irreducible k-points) on 4 vCPUs (AMD EPYC).", "Together these used 13 vCPU-minutes."]}}